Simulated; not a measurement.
{"formula": "Ba4YPu3O12", "space_group": "P-1", "property": "relaxed structure and formation energy", "method": {"name": "r²SCAN+U (U = 1 eV on Pu)", "program": "dft", "known_error": "On 18 oxides and halides of Np and Pu in our tests, each left out of the fit of its elements' energies, it missed measured formation enthalpies by 0.04 eV per atom on average, but, partly against estimated enthalpies, it put some halides 0.05 to 0.27 too low."}, "notes": ["A learned potential took the relaxation's first steps, and DFT finished it. No distortion of lower symmetry was looked for, except any that an order of spins or orbitals brings, so the crystal may be unstable against one.", "The values with spin–orbit coupling rest on a further run, with no atom moved and the spins started along c. All the others leave it out.", "The hull is built from a list of measured and predicted phases of these elements, in the same method. Most of those were relaxed by a learned potential and then loosely by DFT, which in a few left the potential's cell as it was.", "The energies of the metals with a U, and of O₂, F₂ and Cl₂, each have a shift that is fitted to measured formation enthalpies.", "The density takes Pu's mass number as 244.", "A label such as Ba1 counts that element's sites, in the structure's order.", "The crystal's structure is within 0.1 Å of space group C2/m.", "The formation energy is relative to bcc Ba, hcp Y (ferromagnetic in r²SCAN, unlike the real metal; the moments lower that metal by about 40 meV per Y atom), Pu's fitted energy and O₂'s fitted energy.", "Our list of phases has no other structure of this formula, so none was compared.", "The moments on plutonium are the spins alone, without the orbital moment, which opposes the spin and is usually as large or larger. The real moments on plutonium, and their order, may be quite different, or they may vanish.", "Plutonium has no stable isotope, so this crystal is radioactive.", "The formation energy isn't corrected for spin–orbit coupling.", "In our tests on NpO₂ and PuO₂, the gap in r²SCAN+U was 0.9 to 1.4 eV too narrow (against the measured gaps in McCleskey et al., J. Appl. Phys. 113, 013515, 2013).", "With spin–orbit coupling a gap in r²SCAN+U is usually too narrow, so it needn't be nearer the real one than the gap without.", "r²SCAN+U can choose the wrong magnetic order, or give one to a crystal that really has none.", "With a U, an order of the f orbitals can distort a crystal far more than it really does."], "caution": "Some of these results are doubtful; see the notes after them.", "values": {"formation_energy_eV_per_atom": -3.377, "energy_above_hull_meV_per_atom": 20, "band_gap_eV": 1.07, "density_g_per_cm3": 7.79, "volume_Å3_per_atom": 16.66, "magnetic_order": "ferrimagnetic", "kind_of_order_is_decided_in_this_method": true, "net_moment_μB_per_formula_unit": 3.0, "band_gap_with_spin_orbit_eV": 0.9, "dimensions_of_bonding": 3, "is_polar": false, "nearest_neighbours_Å": {"Pu–O": 2.12, "Y–O": 2.25, "Ba–O": 2.79}, "neighbours": {"Ba1, Ba3 and Ba4": "12 O at 2.79 to 3.45 Å [distorted BaO₁₂ cuboctahedron]", "Ba2": "12 O (8 at 2.79 to 3.04 and 4 at 3.41 to 3.44 Å) [distorted BaO₁₂ cuboctahedron]", "Y": "6 O (4 at 2.25 and 2 at 2.29 Å) [YO₆ octahedron]", "Pu1": "6 O (2 at 2.12, 2 at 2.15 and 2 at 2.16 Å) [PuO₆ octahedron]", "Pu2 and Pu3": "6 O at 2.18 to 2.28 Å [PuO₆ octahedron]", "O1 and O4": "1 Pu at 2.12 to 2.18 Å, 1 Y at 2.25 to 2.29 Å and 4 Ba (2 at 2.79 to 2.85 and 2 at 3.38 to 3.44 Å)", "O2 and O6": "2 Pu at 2.15 to 2.27 Å (156 to 158° apart) and 4 Ba (2 at 2.79 to 2.83 and 2 at 3.40 to 3.45 Å)", "O3": "2 Pu at 2.16 and 2.28 Å (178° apart) and 4 Ba at 3.02 to 3.10 Å", "O5": "1 Pu at 2.18 Å, 1 Y at 2.25 Å and 4 Ba (2 at 3.04, 1 at 3.08 and 1 at 3.10 Å)"}, "shortest_distances_of_other_pairs_Å": {"Ba–Y": 3.77, "Ba–Pu": 3.77}, "lowest_mixture_of_other_formulas": [{"formula": "BaPuO3", "space_group": "Pnma", "share_of_atoms": 0.5, "formation_energy_eV_per_atom": -3.381, "structure_is_from": "the Materials Project"}, {"formula": "Ba2YPuO6", "space_group": "I4/m", "share_of_atoms": 0.5, "formation_energy_eV_per_atom": -3.412, "structure_is_from": "Alexandria"}], "energy_above_that_mixture_meV_per_atom": 20}, "structure": {"cell": {"a": 7.549, "b": 7.566, "c": 7.569, "alpha": 110.16, "beta": 109.95, "gamma": 108.18}, "sites": [["Ba", "1a", 0, 0, 0], ["Ba", "1e", 0.5, 0.5, 0], ["Ba", "1f", 0.5, 0, 0.5], ["Ba", "1g", 0, 0.5, 0.5], ["Y", "1b", 0, 0, 0.5], ["Pu", "1c", 0, 0.5, 0], ["Pu", "1d", 0.5, 0, 0], ["Pu", "1h", 0.5, 0.5, 0.5], ["O", "2i", 0.0436, 0.2564, 0.8067], ["O", "2i", 0.241, 0.5473, 0.2914], ["O", "2i", 0.2458, 0.7391, 0.9982], ["O", "2i", 0.2513, 0.9465, 0.7042], ["O", "2i", 0.2579, 0.2548, 0.5049], ["O", "2i", 0.4473, 0.2515, 0.1973]], "relaxed_in": "r²SCAN+U (U = 1 eV on Pu)", "before_relaxation": {"source": "a calculated one from the Alexandria database", "space_group": "Im-3m", "cell": {"a": 8.797}, "sites": [["Ba", "8c", 0.25, 0.25, 0.25], ["Y", "2a", 0, 0, 0], ["Pu", "6b", 0, 0.5, 0.5], ["O", "12d", 0.25, 0, 0.5], ["O", "12e", 0.2563, 0, 0]]}}, "notes_on_the_results": {"notes": ["The crystal's relaxation began in space group Im-3m with 20 atoms in the primitive cell, and didn't keep that symmetry.", "Through its 12 O, each Ba shares faces with 6 Ba, 2 Y and 6 Pu, and corners with 12 Ba. Through its 6 O, Y shares faces with 8 Ba, and corners with 6 Pu. Through its 6 O, each Pu shares faces with 8 Ba, and corners with 2 Y and 4 Pu (Pu–O–Pu 156 to 178°).", "Occupations of the f shells' natural orbitals, out of 1 for each spin, with U = 1 eV on Pu: Pu2, majority 0.99 × 4, 0.20, 0.17, 0.13 and minority 0.14, 0.12, 0.10, 0.05, 0.04 × 2, 0.00; Pu3, majority 0.99 × 3, 0.97, 0.19, 0.17, 0.12 and minority 0.14, 0.12, 0.10, 0.05, 0.04 × 2, 0.00; Pu1, majority 0.99 × 3, 0.34, 0.33, 0.29, 0.01 and minority 0.22, 0.20, 0.19, 0.07 × 3, 0.00. These 5f orbitals are found without spin–orbit coupling, which would mix them, so the real states are combinations of them.", "The electrons with a U may settle in several states, and this is the lowest that a search found in this cell. The orbitals with a U have less symmetry than the starting structure, and the atoms were free to follow.", "Whether the band gap is direct is left open, since the calculated cell is nearly 2 copies of a smaller one, whose bands it folds together."]}, "run_times": {"relaxation_and_ground_state": ["The learned potential PET-OMat, first guess at the structure, which DFT may not use (20 atoms): 7 s on 4 vCPUs (AMD EPYC).", "r²SCAN+U single point, 16 runs (20 atoms, spin-polarised): from 36 s (3×3×3 k-mesh) to 8.6 min (4×4×4 k-mesh, light settings) on 4 vCPUs (Intel Xeon), summing to 32 min.", "r²SCAN+U single point, 37 runs (spin-polarised): from 15 s (40 atoms, 32 k-points, light settings) to 9.9 min (40 atoms, 48 k-points, light settings) on 16 vCPUs, summing to 85 min.", "r²SCAN+U search for the lowest filling of the orbitals, 3 runs (spin-polarised, light settings): from 3.8 min (40 atoms, 4 k-points) to 7.8 min (20 atoms, 2×2×2 k-mesh) on 4 vCPUs (Intel Xeon), summing to 18 min.", "r²SCAN+U relaxation, 11 runs (spin-polarised): from 61 s (20 atoms, 5×5×5 k-mesh, 5 steps) to 99 min (40 atoms, 32 k-points, 10 steps) on 16 vCPUs (Intel Xeon), summing to 4.3 h.", "r²SCAN+U relaxation (40 atoms, 16 k-points, spin-polarised, 30 steps): 92 min on 32 vCPUs (Intel Xeon).", "r²SCAN+U relaxation, with its SCF unconverged, 2 runs (40 atoms, spin-polarised): 5.5 min (32 k-points, 1 step) and 31 min (16 k-points, 9 steps) on 16 vCPUs (Intel Xeon).", "r²SCAN+U single point with band energies, 3 runs (20 atoms, spin-polarised): from 45 s (3×3×3 k-mesh, bands at 17 k-points) to 4.2 min (5×5×5 k-mesh, bands at 126 k-points) on 16 vCPUs (Intel Xeon), summing to 7.3 min.", "r²SCAN+U+SOC single point with band energies, 2 runs (20 atoms, 3×3×3 k-mesh): 8.7 min (bands at 17 k-points) and 9.3 min (with a search for the band edges over many further k-points) on 16 vCPUs.", "Together these used 161 vCPU-hours."]}}